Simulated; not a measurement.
{"formula": "RbYO2", "space_group": "R-3m", "property": "point defect", "of": {"defect": "Zr on Y's site"}, "method": {"name": "r²SCAN supercell at one k-point, searched from several starting structures in PBEsol, corrected for its size, and set against HSE06's band edges", "program": "VASP 6.6.1, with our DFT code for the band edges and the permittivity, and pydefect 0.10.1 for the correction"}, "notes": ["Charges from +1 to −1 were calculated, in a supercell of 48 atoms whose images lie 9.7 Å apart. There, at one mean-value k-point, away from Γ, VASP relaxed nine defect structures with PBEsol, and then, with r²SCAN, the best at each charge that the defect held. A relaxation stops, often at its first step in the second functional, once it is predicted to gain under 4 meV more in the first or 8 meV in the second, and that gain is counted. One that runs out of steps may have up to 50 meV left. The size correction (after Kumagai and Oba) uses a static permittivity of 9.9 to 16.1 by axis.", "The remaining notes are on the crystal's structure and ground state.", "The gap in r²SCAN is typically 20 to 30% too narrow, by our tests."], "caution": "Some of these results are doubtful; see the notes after them.", "structure": {"cell": {"a": 3.482, "c": 19.517}, "sites": [["Rb", "3a", 0, 0, 0], ["Y", "3b", 0, 0, 0.5], ["O", "6c", 0, 0, 0.2253]], "relaxed_in": "r²SCAN", "starting_structure": "a calculated one from the Materials Project"}, "values": {"host_band_gap_eV": 5.16, "stable_charges": [1, 0], "further_charges_may_be_stable": true, "transition_levels": [{"charges": "+1/0", "above_valence_band_eV": 4.6, "below_conduction_band_eV": 0.56, "kind": "electron localised at the defect"}], "formation_energy_with_fermi_level_at_valence_band_top_eV": {"+1": -3.35, "0": 1.25}, "formation_energy_with_fermi_level_in_mid_gap_eV": -0.77, "growth_for_these_energies": {"favours_the_defect": "most", "chemical_potentials_from_elements_at_0_K_eV": {"Zr": -3.14, "Y": -3.25}, "in_equilibrium_with": ["elemental Rb", "solid Y₂O₃ from the Materials Project", "solid Rb₂ZrO₃ from the Materials Project"]}, "unpaired_electrons": {"+1": 0, "0": 1}, "capture_of_a_carrier": {"charge_before": 0, "captures": "hole", "zero_phonon_line_eV": 4.6, "relaxation_energy_eV": 0.97, "mean_phonon_energy_meV": 59, "huang_rhys_factor": 16.3, "classical_barrier_to_nonradiative_capture_eV": 3.41, "emission_peak_if_radiative_eV": 3.63, "emission_width_at_300_K_eV": 0.62}}, "ground_state": {"method": "r²SCAN", "program": "our DFT code", "energy_above_hull_meV_per_atom": 0, "magnetic_order": "none"}, "notes_on_the_results": {"notes": ["Aligned by the mean electrostatic potential, HSE06's valence-band top lies 0.74 eV below r²SCAN's, and its conduction-band bottom 0.28 eV above r²SCAN's, whose gap is 4.14 eV with the supercell's settings. Unless it is said below, a deep level stays put while those edges move, so its depth changes by that edge's shift.", "At the level (+1/0) the electron is localised on a single Zr (one with 6 O neighbours). Its energy is taken from the orbital that it fills, in the distorted cell with that orbital empty, since r²SCAN would spread it out, and moves with the conduction-band bottom from r²SCAN to HSE06. It isn't known whether the defect can turn negative, since no starting structure put a second electron into the first one's distortion.", "At a charge of +1, it has 6 O at 2.16 Å, where Y had 6 O at 2.31 Å. At a charge of 0 the defect has the localised electron. 64% of its orbital is on one Zr. The Zr's 6 bonds to O, of 2.16 Å, lengthen by between 0.06 and 0.10 Å.", "At a charge of 0 the defect can capture a hole from the valence-band top, which frees 4.60 eV. The atoms then move, by 1.5 amu^½ Å in mass-weighted distance, and give 0.97 eV to phonons, so the emission peaks at 3.63 eV. Of that relaxation, 0.44 eV is the correction for the cell's size, mostly for the ions' polarisation beyond it. The motion and its forces are only those within the cell. By the forces that set off that motion, the phonons' mean energy is 59 meV, and so the Huang–Rhys factor is 16. That makes the band 0.56 eV wide at half its height in the cold, and 0.62 eV at 300 K. The two states' parabolas cross 3.4 eV up, which is the classical barrier to capture without light. Any error in HSE06's gap passes into these energies. Stiff modes rule the phonons' mean energy, so the Huang–Rhys factor is a lower bound. The hole is taken from its band's edge, though by this method it first traps itself in this crystal, by 0.51 eV, which would lower the zero-phonon line by as much. In our tests in GaN, this method's emission peaks were 0.15 to 0.9 eV too low.", "Where Zr has a partly filled d or f shell, its levels are less sure, since r²SCAN misplaces such a shell. At a charge of −1 the extra electrons spread widely from each of the search's usual starting structures that settled in PBEsol, whose conduction band lies too low. So three distorted starting structures were relaxed again at a k-point where that band lies 0.29 eV higher. None gave a settled structure with those electrons localised in the gap. A DX centre isn't ruled out.", "O₂ is taken as no richer than at 1000 K and 1 bar, and all else is at 0 K. With the Fermi level less than 3.35 eV above the valence-band top its energy is below zero, so it would form until it had pushed the Fermi level back.", "Only the nearest neighbours are listed, so longer bonds may be left out. HSE06 often makes so wide a gap too narrow, by a few tenths of an eV or, in the widest, by over 2 eV, so levels may lie further from one edge or both than is given, and one just inside the true gap may be missed. The edges' error also passes into the formation energies of charged states, and of those with a shallow or localised carrier.", "Another form of this crystal is 2 meV per atom lower, so this one may be unstable to a distortion that this supercell can't hold."], "on_the_method": {"known_error": "Twenty donors' levels were 0.15 eV from measured ones on average, but the seven deeper than 0.1 eV were 0.4 off and the worst 1.4; formation energies were 0.5 eV off for Schottky and Frenkel pairs, nearly all in halides, and a like calculation of neutral oxygen vacancies was 0.8 eV off."}}, "run_times": {"this_property": ["Our DFT code, r²SCAN single point (4 atoms, 196 k-points): 5 s on 4 vCPUs (AMD EPYC).", "Our DFT code, HSE06 single point with band energies (4 atoms, 81 k-points, bands at 2 k-points): 13 s on 16 vCPUs (AMD EPYC).", "Our DFT code, r²SCAN single point with band energies (4 atoms, 432 k-points, bands at 4 k-points): 6 s on 4 vCPUs (AMD EPYC).", "Our DFT code, r²SCAN DFPT Γ-point phonons, permittivity and Born charges with their ground state (4 atoms, 196 k-points, further k-points of its own for the field's response): 11 s on 4 vCPUs (AMD EPYC 9R45).", "pydefect, finite-size charge corrections, 12 runs: 2 to 3 s each on 4 vCPUs (Intel Xeon), summing to 25 s.", "Its runs, timed or not, include those on the perfect crystal, and any on an element, but not those behind its hull of competing phases."]}}